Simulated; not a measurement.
{"formula": "Bi2MgHfO6", "space_group": "P2_1/c", "property": "core-level shift in X-ray photoemission", "of": {"line": "Mg 2p", "reference": "magnesium, in space group 194"}, "method": {"name": "r²SCAN without spin–orbit coupling, with a core electron taken out of one atom in a supercell of 80 atoms, and the valence electrons relaxed (ΔSCF). Our own script subtracts the reference crystal's result", "program": "VASP 6.6.1, with our DFT code and pydefect 0.10.1 for a charged supercell's images", "known_error": "In our tests on 16 lines of oxides with a gap, 11 shifts were 0.4 to 1.5 eV above the measured ones, by 1.1 on average, and the others, which were Ti's and those of the narrow-gap Bi₂O₂Se, were up to 0.8 below them."}, "notes": ["The hole leaves the supercell charged. The screening part includes a correction of +0.36 eV for its periodic images, with the electrons' permittivity of 5.5 to 5.8 that our DFT code gives in r²SCAN.", "Where Mg is bonded to oxygen or fluorine, as here, its line is less sure than usual. In our tests on oxides, a second code's shifts differed from VASP's by 0.3 to 0.5 eV.", "Counted from the valence band's top, as the known error's measurements of such crystals are too, a shift tells as much of that top as of the atom's charge. Counted from the Fermi level, as most spectra are, the line would lie higher by up to that top's real distance from the conduction band. The top is r²SCAN's, whose error differs between kinds of state, so a small shift between two crystals with unlike tops may be the functional's.", "A positive shift is a higher binding energy than the reference's. The initial-state part is from the level's depth in the ground state, and the screening part is positive where the hole is screened less well than in the reference. Satellites, vibrations and surfaces are left out.", "The level's depth is from the crystal's own cell, and the screening part from two runs of the supercell with the same settings, with the hole and without. There the hole's atom is a species of its own, and the others may have softer PAW files.", "The reference was calculated at its measured structure.", "The remaining notes are on the crystal's structure and ground state.", "With spin–orbit coupling a gap in r²SCAN is usually too narrow, so it needn't be nearer the real one than the gap without."], "values": {"binding_energy_from_the_valence_band_top_eV": 48.35, "binding_energy_shift_eV": -1.15, "initial_state_part_eV": -3.12, "screening_part_eV": 1.97, "counted_from": "the valence band's top", "reference_counted_from": "the Fermi level"}, "structure": {"cell": {"a": 5.535, "b": 5.847, "c": 9.692, "beta": 124.5}, "sites": [["Bi", "4e", 0.241, 0.0409, 0.7506], ["Mg", "2a", 0, 0, 0], ["Hf", "2d", 0.5, 0, 0.5], ["O", "4e", 0.1339, 0.1878, 0.4473], ["O", "4e", 0.2653, 0.6951, 0.4455], ["O", "4e", 0.3642, 0.0343, 0.2507]], "relaxed_in": "r²SCAN", "starting_structure": "a calculated one from the Alexandria database"}, "ground_state": {"method": "r²SCAN", "program": "our DFT code", "energy_above_hull_meV_per_atom": 48, "magnetic_order": "none"}, "notes_on_the_results": {"notes": ["The remaining notes are on the crystal's structure and ground state.", "Without spin–orbit coupling, a wide gap in r²SCAN of an oxide of Bi is typically within about 10% of the measured edge of absorption."]}, "run_times": {"this_property": ["Our DFT code, r²SCAN DFPT permittivity and Born charges with their ground state (20 atoms, 36 k-points, further k-points of its own for the field's response): 15 s on 16 vCPUs (AMD EPYC).", "pydefect, image-charge correction: 2 s on 4 vCPUs (AMD EPYC).", "Its runs, timed or not, include those on its reference."]}}